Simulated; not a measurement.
{"formula": "Y5Mg4Ru4", "space_group": "I4/m", "property": "orbital make-up of the electronic states", "method": {"name": "r²SCAN, with Löwdin's projections of the states", "program": "our DFT code", "known_error": "In our tests on 61 crystals, our DFT code and VASP agreed within 0.05 eV on a centre and 1 point on a share nine times in ten, but another choice of orbitals often changes a share by 10 to 60% of itself, and typically moves a centre by 0.1 eV, or by 0.3 for an early metal's d and 0.7 for a metal's p."}, "notes": ["Our DFT code projects the states on free atoms' orbitals, made orthogonal by Löwdin's method, and our own script averages over energy, so counts and shares are approximate.", "A shell's centre is the mean energy of the middle 80% of its filled states, over all its element's atoms, and its marks are the means around their 10% and 90% points. Its count includes its share of the bonds, so a formally empty shell has one too.", "Energies are from the Fermi level, and states are counted down to −12 eV, or −17 for Y 4d. A shell may have gaps between its marks, so its centre is a mean and needn't be a level. Weight in a distant band can pull a mark far out, and the centre too.", "Densities of states are of both spins, and are converged to about 5%, except beside narrow peaks and in dips. Those at the Fermi level are averaged over about 0.1 eV, so beside a steep edge they take in its tail.", "The rest of the states lies in shells that aren't named, such as most elements' outer s, or in no orbital, as between the atoms. Most metals' empty p shells aren't projected on, so their neighbours' counts and shares take in part of that weight.", "The d shell of Y is wide enough to take in part of the neighbours' states, so its weight in the filled states and at the Fermi level can be too high."], "values": {"filled_shells": {"Y 4d": {"electrons_per_atom": 2.1, "centre_eV": -1.88, "lower_mark_eV": -3.1, "upper_mark_eV": -0.5}, "Ru 4d": {"electrons_per_atom": 7.8, "centre_eV": -1.62, "lower_mark_eV": -2.6, "upper_mark_eV": -0.8}}, "states_at_the_fermi_level_per_eV_per_atom": 0.4, "mean_states_per_eV_per_atom_in_ranges_from_the_fermi_level": {"−1.5 to 0 eV": 1.04, "−0.3 to 0 eV": 0.47, "0 to 0.3 eV": 0.47, "0 to 1.5 eV": 0.72}, "shares_at_the_fermi_level_percent": {"Y 4d": 36, "Ru 4d": 33, "the rest": 32}, "states_at_the_fermi_level_per_eV_per_atom_of_its_element": {"Y 4d": 0.37, "Ru 4d": 0.42}}, "structure": {"cell": {"a": 11.552, "c": 4.152}, "sites": [["Y", "2a", 0, 0, 0], ["Y", "8h", 0.2952, 0.3695, 0], ["Mg", "8h", 0.1107, 0.5834, 0], ["Ru", "8h", 0.0578, 0.2374, 0]], "relaxed_in": "r²SCAN", "starting_structure": "a calculated one from the Alexandria database"}, "ground_state": {"method": "r²SCAN", "program": "our DFT code", "energy_above_hull_meV_per_atom": 45, "magnetic_order": "none"}, "notes_on_the_results": {"notes": ["Within 1.5 eV of the Fermi level the density of states, per eV and atom and averaged over about 0.1 eV, is highest (2.08) at −1.15 eV. It stays above half of that from −2.63 to −0.93 eV, which reaches beyond those 1.5 eV. Within 1.5 eV of the Fermi level it is lowest (0.40) at the Fermi level."]}, "run_times": {"this_property": ["Our DFT code, r²SCAN single point with density of states (13 atoms, 9×9×9 k-mesh, 17×17×17 k-mesh for the density of states): 1.7 min on 16 vCPUs (AMD EPYC)."]}}